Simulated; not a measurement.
{"formula": "Ba2ZrF8", "space_group": "Pnma", "property": "phonon spectrum", "method": {"name": "harmonic phonons by finite displacements in r²SCAN", "program": "The DFT code for the forces and phonopy 4.13 for the interpolation, with our own scripts for the force constants and sums", "known_error": "In our tests of r²SCAN on insulators without moments, the highest optical frequency at Γ, without any longitudinal shift, was typically 1.3% from the measured one (91 crystals) and the entropy at 298 K 1.2% (62), with nine in ten within about 6 and 4%, but one soft polar mode was 30% too low."}, "notes": ["The force constants are from frozen waves at 8 distinct wavevectors, on a superlattice that is at least 11 Å across.", "The LO–TO splitting is from Born charges and ε∞ found by perturbation theory with r²SCAN.", "The optical frequencies at Γ are without the shift of the longitudinal modes.", "The sums over the modes are given whether or not the crystal survives to each temperature, and leave out anharmonicity and thermal expansion.", "An instability between the calculated wavevectors could be missed, as could a weak one to a uniform strain.", "The Debye temperature is that of a Debye spectrum with the same mean frequency, and can lie far from the usual one, which rests on the sound waves.", "The dispersion's lines are in the reciprocal axes of the conventional cell, and run from Γ up to the wave that doubles the primitive cell. A point with * is interpolated, which is least sure for the lowest branches, and can make a real mode imaginary. At ζ = 0 the longitudinal modes have their shift for that direction. Only the lowest and the highest modes are listed, and … stands for the rest.", "Wavevectors q are in the reciprocal axes of the conventional cell.", "The remaining notes are on the crystal's structure and ground state.", "The gap of a halide in r²SCAN is typically 25 to 35% too narrow, by our tests."], "values": {"has_imaginary_modes": false, "highest_frequency_cm-1": 533, "optical_frequencies_at_gamma_cm-1": [51, 56, 59, 59, 60, 60, 61, 64, 70, 72, 74, 78, 83, 84, 85, 85, 86, 86, 87, 90, 93, 99, 101, 105, 108, 111, 112, 113, 113, 114, 116, 118, 118, 120, 122, 124, 127, 128, 129, 132, 132, 133, 136, 141, 143, 148, 153, 156, 159, 194, 198, 199, 202, 202, 204, 208, 214, 216, 223, 223, 225, 225, 227, 237, 240, 247, 254, 256, 272, 275, 280, 285, 286, 288, 289, 290, 293, 300, 301, 302, 305, 312, 312, 313, 317, 319, 322, 325, 326, 329, 329, 330, 333, 336, 337, 339, 346, 362, 363, 363, 363, 369, 369, 376, 376, 382, 386, 390, 391, 394, 395, 409, 413, 416, 428, 429, 432, 441, 450, 451, 456, 471, 473, 481, 521, 522, 524, 528, 529], "highest_longitudinal_frequency_at_gamma_cm-1": 532, "frequencies_at_zone_boundary_cm-1": {"q = (0, 0, 1/2)": [29, 29, 34, 34, 60, 60, 65, 65, 66, 66, 70, 70, 73, 73, 77, 77, 81, 81, 85, 85, 91, 91, 93, 93, 98, 98, 101, 101, 110, 110, 112, 112, 113, 113, 117, 117, 119, 119, 121, 121, 126, 126, 132, 132, 138, 138, 140, 140, 155, 155, 178, 178, 198, 198, 199, 199, 202, 202, 212, 212, 220, 220, 226, 226, 230, 230, 233, 233, 250, 250, 270, 270, 281, 281, 285, 285, 289, 289, 291, 291, 302, 302, 306, 306, 310, 310, 313, 313, 323, 323, 328, 328, 329, 329, 335, 335, 337, 337, 351, 351, 364, 364, 365, 365, 366, 366, 376, 376, 384, 384, 391, 391, 394, 394, 414, 414, 430, 430, 441, 441, 451, 451, 452, 452, 478, 478, 512, 512, 523, 523, 529, 529], "q = (1/2, 0, 0)": [34, 34, 37, 37, 52, 52, 61, 61, 64, 64, 69, 69, 72, 72, 77, 77, 79, 79, 79, 79, 89, 89, 92, 92, 99, 99, 107, 107, 108, 108, 110, 110, 118, 118, 123, 123, 124, 124, 127, 127, 135, 135, 135, 135, 137, 137, 140, 140, 158, 158, 160, 160, 199, 199, 202, 202, 202, 202, 207, 207, 221, 221, 226, 226, 228, 228, 238, 238, 254, 254, 261, 261, 280, 280, 288, 288, 288, 288, 291, 291, 302, 302, 307, 307, 312, 312, 316, 316, 320, 320, 331, 331, 331, 331, 334, 334, 339, 339, 345, 345, 363, 363, 365, 365, 367, 367, 375, 375, 386, 386, 391, 391, 400, 400, 403, 403, 415, 415, 440, 440, 442, 442, 444, 444, 492, 492, 518, 518, 527, 527, 528, 528], "q = (1/2, 0, 1/2)": [43, 43, 44, 44, 52, 52, 56, 56, 68, 68, 70, 70, 71, 71, 76, 76, 84, 84, 89, 89, 91, 91, 94, 94, 96, 96, 97, 97, 108, 108, 109, 109, 109, 109, 117, 117, 122, 122, 126, 126, 132, 132, 133, 133, 135, 135, 138, 138, 161, 161, 171, 171, 201, 201, 203, 203, 203, 203, 207, 207, 221, 221, 230, 230, 231, 231, 233, 233, 255, 255, 257, 257, 283, 283, 286, 286, 288, 288, 291, 291, 303, 303, 308, 308, 310, 310, 315, 315, 320, 320, 332, 332, 332, 332, 334, 334, 342, 342, 346, 346, 364, 364, 365, 365, 367, 367, 375, 375, 384, 384, 392, 392, 401, 401, 402, 402, 419, 419, 442, 442, 442, 442, 444, 444, 495, 495, 512, 512, 527, 527, 528, 528], "q = (0, 1/2, 1/2)": [57, 57, 60, 60, 60, 60, 64, 64, 71, 71, 74, 74, 78, 78, 80, 80, 84, 84, 87, 87, 92, 92, 105, 105, 110, 110, 112, 112, 114, 114, 120, 120, 127, 127, 129, 129, 135, 135, 137, 137, 145, 145, 147, 147, 148, 148, 153, 153, 159, 159, 168, 168, 173, 173, 178, 178, 209, 209, 210, 210, 228, 228, 231, 231, 240, 240, 240, 240, 247, 247, 247, 247, 267, 267, 272, 272, 280, 280, 284, 284, 304, 304, 307, 307, 307, 307, 312, 312, 325, 325, 328, 328, 346, 346, 352, 352, 352, 352, 357, 357, 361, 361, 365, 365, 374, 374, 379, 379, 386, 386, 388, 388, 404, 404, 412, 412, 419, 419, 423, 423, 448, 448, 452, 452, 471, 471, 514, 514, 521, 521, 524, 524], "q = (0, 1/2, 0)": [57, 57, 60, 60, 64, 64, 71, 71, 73, 73, 73, 73, 75, 75, 79, 79, 81, 81, 87, 87, 92, 92, 104, 104, 104, 104, 112, 112, 115, 115, 120, 120, 122, 122, 130, 130, 134, 134, 137, 137, 143, 143, 143, 143, 153, 153, 156, 156, 162, 162, 168, 168, 174, 174, 179, 179, 208, 208, 209, 209, 227, 227, 234, 234, 240, 240, 241, 241, 247, 247, 247, 247, 268, 268, 270, 270, 281, 281, 283, 283, 305, 305, 306, 306, 313, 313, 315, 315, 320, 320, 321, 321, 343, 343, 349, 349, 351, 351, 356, 356, 363, 363, 368, 368, 380, 380, 382, 382, 383, 383, 385, 385, 408, 408, 412, 412, 418, 418, 424, 424, 446, 446, 451, 451, 474, 474, 515, 515, 519, 519, 523, 523], "q = (1/2, 1/2, 1/2)": [58, 58, 58, 58, 65, 65, 65, 65, 73, 73, 73, 73, 80, 80, 80, 80, 87, 87, 87, 87, 97, 97, 97, 97, 106, 106, 106, 106, 116, 116, 116, 116, 130, 130, 130, 130, 138, 138, 138, 138, 144, 144, 144, 144, 151, 151, 151, 151, 162, 162, 162, 162, 176, 176, 176, 176, 211, 211, 211, 211, 230, 230, 230, 230, 240, 240, 240, 240, 247, 247, 247, 247, 270, 270, 270, 270, 282, 282, 282, 282, 306, 306, 306, 306, 309, 309, 309, 309, 327, 327, 327, 327, 346, 346, 346, 346, 360, 360, 360, 360, 361, 361, 361, 361, 376, 376, 376, 376, 387, 387, 387, 387, 406, 406, 406, 406, 429, 429, 429, 429, 440, 440, 440, 440, 501, 501, 501, 501, 518, 518, 518, 518], "q = (1/2, 1/2, 0)": [62, 62, 62, 62, 66, 66, 66, 66, 75, 75, 75, 75, 78, 78, 78, 78, 85, 85, 85, 85, 96, 96, 96, 96, 106, 106, 106, 106, 113, 113, 113, 113, 129, 129, 129, 129, 137, 137, 137, 137, 146, 146, 146, 146, 152, 152, 152, 152, 165, 165, 165, 165, 176, 176, 176, 176, 210, 210, 210, 210, 230, 230, 230, 230, 240, 240, 240, 240, 246, 246, 246, 246, 270, 270, 270, 270, 282, 282, 282, 282, 304, 304, 304, 304, 316, 316, 316, 316, 320, 320, 320, 320, 343, 343, 343, 343, 358, 358, 358, 358, 365, 365, 365, 365, 379, 379, 379, 379, 385, 385, 385, 385, 405, 405, 405, 405, 428, 428, 428, 428, 443, 443, 443, 443, 500, 500, 500, 500, 518, 518, 518, 518]}, "dispersion_cm-1": {"(ζ, 0, 0)": {"ζ = 0": [0, 0, 0, 51, 57, 59, 59, 60, 60, 61, 64, 70, 72, 74, 78, 83, 84, 85, "…", 517, 521, 522, 524, 529, 529], "ζ = 1/4*": [18, 19, 30, 47, 52, 56, 57, 60, 61, 66, 67, 68, 72, 73, 79, "…", 519, 524, 526, 528, 529], "ζ = 1/2": [35, 35, 37, 37, 52, 52, 61, 61, 64, 64, 69, 69, 72, 72, 77, 77, 79, 79, 79, 79, 89, 89, 92, 92, 99, 99, 107, 107, 108, 108, "…", 444, 444, 492, 492, 518, 518, 527, 527, 528, 528]}, "(0, ζ, 0)": {"ζ = 0": [0, 0, 0, 51, 57, 59, 59, 60, 61, 61, 64, 70, 72, 74, 78, 83, 84, 85, 85, "…", 522, 524, 528, 529, 532], "ζ = 1/4*": [32, 38, 57, 58, 58, 64, 65, 66, 67, 70, 70, 72, 76, 76, 80, "…", 518, 519, 524, 525, 532], "ζ = 1/2": [57, 57, 60, 60, 64, 64, 71, 71, 73, 73, 73, 73, 75, 75, 79, 79, 81, 81, 87, 87, 92, 92, 104, 104, 104, 104, 112, 112, 115, 115, 120, 120, 122, 122, "…", 451, 451, 474, 474, 515, 515, 519, 519, 523, 523]}, "(0, 0, ζ)": {"ζ = 0": [0, 0, 0, 51, 57, 59, 59, 60, 60, 61, 64, 70, 72, 74, 78, 83, 84, 85, "…", 521, 524, 524, 528, 529], "ζ = 1/4*": [15, 17, 34, 44, 50, 58, 61, 63, 63, 63, 69, 69, 75, 76, 77, "…", 519, 523, 524, 529, 529], "ζ = 1/2": [29, 29, 34, 34, 60, 60, 65, 65, 66, 66, 70, 70, 73, 73, 77, 77, 81, 81, 85, 85, 91, 91, 93, 93, 98, 98, 101, 101, 110, 110, "…", 452, 452, 478, 478, 512, 512, 523, 523, 529, 529]}}, "density_of_states": {"bin_width_cm-1": 40, "percent_of_modes": [1, 11, 14, 13, 4, 9, 6, 10, 9, 10, 6, 3, 3, 2]}, "mean_frequency_cm-1": 245, "mean_frequency_by_element_cm-1": {"Ba": 99, "Zr": 253, "F": 281}, "debye_temperature_of_the_mean_frequency_K": 470, "widest_gap_cm-1": 0, "zero_point_energy_meV_per_atom": 45.6, "vibrational_free_energy_meV_per_atom": {"50 K": 45, "100 K": 42, "200 K": 28, "298 K": 4, "600 K": -109, "1000 K": -318}, "vibrational_entropy_J_per_K_mol_atoms": {"50 K": 2.8, "100 K": 8.6, "200 K": 19.2, "298 K": 27.3, "600 K": 43.5, "1000 K": 55.9}, "isochoric_heat_capacity_J_per_K_mol_atoms": {"50 K": 5.4, "100 K": 11.6, "200 K": 18.8, "298 K": 21.7, "600 K": 24.0, "1000 K": 24.6}, "isochoric_specific_heat_at_298_K_J_per_g_K": 0.461, "mean_on_site_force_constant_N_per_m": {"Ba": 97, "Zr": 463, "F": 105}, "rms_displacement_along_one_axis_at_298_K_Å": {"Ba": 0.096, "Zr": 0.08, "F": 0.12}, "rms_displacement_along_one_axis_at_0_K_Å": {"Ba": 0.038, "Zr": 0.035, "F": 0.065}, "rms_displacement_by_axis_at_298_K_Å": {"Ba": {"a": 0.103, "b": 0.096, "c": 0.089}, "Zr": {"a": 0.087, "b": 0.078, "c": 0.076}, "F": {"a": 0.132, "b": 0.12, "c": 0.107}}}, "structure": {"cell": {"a": 9.696, "b": 5.609, "c": 11.921}, "sites": [["Ba", "4c", 0.0547, 0.25, 0.1604], ["Ba", "4c", 0.1389, 0.25, 0.5585], ["Zr", "4c", 0.2574, 0.25, 0.8586], ["F", "4c", 0.3524, 0.25, 0.0254], ["F", "4c", 0.3649, 0.25, 0.692], ["F", "8d", 0.0923, 0.0115, 0.363], ["F", "8d", 0.1428, 0.0153, 0.9621], ["F", "8d", 0.1575, 0.0103, 0.7539]], "relaxed_in": "r²SCAN", "starting_structure": "a calculated one from the Materials Project"}, "ground_state": {"method": "r²SCAN", "program": "dft", "energy_above_hull_meV_per_atom": 0, "magnetic_order": "none"}, "notes_on_the_results": {"notes": ["The zone's boundary is listed only where a wave doubles the cell. The softest mode there has 56% of its kinetic energy on Ba, 27% on F and 17% on Zr, and moves the atoms mostly along a.", "The spectrum has no gap wider than 6 cm⁻¹."]}, "run_times": {"this_property": ["r²SCAN single point (44 atoms, 16 k-points): 47 s on 4 vCPUs (AMD EPYC).", "r²SCAN single point, 164 runs: from 12 s (44 atoms, 16 k-points) to 51 s (88 atoms, 8 k-points) on 16 vCPUs, summing to 78 min.", "r²SCAN DFPT permittivity and Born charges with their ground state (44 atoms, 16 k-points, further k-points of its own for the field's response): 42 s on 16 vCPUs (AMD EPYC).", "phonopy, phonon spectrum and thermal properties from given force constants (44 atoms): 12 s on 4 vCPUs (AMD EPYC).", "phonopy, phonon density of states from given force constants (44 atoms): 4 s on 4 vCPUs (AMD EPYC).", "phonopy, phonon dispersion from given force constants (44 atoms): 2 s on 4 vCPUs (AMD EPYC).", "Together these used 21 vCPU-hours."]}}